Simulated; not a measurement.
{"formula": "La5Ir2Cu", "space_group": "I4/mcm", "property": "Mössbauer parameters", "of": {"nucleus": "193Ir"}, "method": {"name": "r²SCAN", "program": "dft", "known_error": "These runs use the DFT code's usual PAW data, as the ground state did."}, "notes": ["The hyperfine field rests on the calculated magnetic order, leaves out its orbital and dipolar parts, which can be as large, and isn't given as a value. It has hardly been tested at this nucleus, and may be several times off.", "Spin–orbit coupling is left out, which can move the gradients at and beside Ir. In our tests it moved some heavy elements' by next to nothing, and Bi's in Bi₂Se₃ by over half.", "The gradients are those of the magnetic state, whose order, uneven filling of the orbitals or slight distortion can give a site a gradient or an asymmetry that the structure's symmetry forbids."], "caution": "The crystal's structure or ground state is in some doubt; see the notes after the results.", "structure": {"cell": {"a": 8.019, "c": 13.851}, "sites": [["La", "4c", 0, 0, 0], ["La", "16l", 0.1637, 0.6637, 0.1353], ["Ir", "8h", 0.3637, 0.8637, 0], ["Cu", "4a", 0, 0, 0.25]], "relaxed_in": "r²SCAN", "starting_structure": "a guess, made by putting other elements into a known structure and scaling its cell"}, "values": {"sites": {"Ir": {"isomer_shift_mm_per_s": 2.64, "quadrupole_splitting_mm_per_s": -1.79, "Vzz_1e21_V_per_m2": -10.7, "asymmetry": 0.73, "Vzz_axis": "at right angles to c (towards a neighbouring Ir)", "contact_hyperfine_field_T": null}}}, "ground_state": {"method": "r²SCAN", "program": "dft", "energy_above_hull_meV_per_atom": 63, "magnetic_order": "ferromagnetic"}, "notes_on_the_results": {"notes": ["The parameters are for atoms at rest. Velocities are for the γ ray of 73 keV. The splitting has the sign of eQVzz, for the ground level's tabulated quadrupole moment Q of +751 mb (Stone, IAEA, INDC(NDS)-0833, 2021).", "At Ir the calculation gives a contact hyperfine field of −4.5 T, counted as positive along the crystal's net spin moment.", "By Löwdin's projections in the DFT code, Ir's d orbitals hold 8.04 electrons, and dxy + dx²−y² − (dxz + dyz)/2 − dz² is +0.05, with z along the axis of Vzz. These counts move charge from anions to cations, so they compare only between sites with like neighbours, and to about 0.03 electron. A positive imbalance makes Vzz more positive, but uneven p orbitals, which aren't counted, often outweigh it.", "The isomer shift is against Ir metal, from the density at the nucleus by a straight line that is fitted to the measured shifts of 7 sites. So few sites make the known error itself unsure, and five of them are complex ions, which we calculated in salts of our own choice.", "The remaining notes are on the crystal's structure and ground state.", "DFT often gives a metal weak moments that the real one lacks, so this one's may not be real."]}, "run_times": {"this_property": ["r²SCAN single point with electric field gradients (16 atoms, 432 k-points, spin-polarised): 2.8 min on 16 vCPUs (Intel Xeon).", "r²SCAN single point with electric field gradients on a coarser k-mesh as a check (16 atoms, 200 k-points, spin-polarised): 4.3 min on 4 vCPUs (Intel Xeon).", "r²SCAN single point (16 atoms, 200 k-points, spin-polarised): 36 s on 16 vCPUs (AMD EPYC).", "Together these used 71 vCPU-minutes."]}}